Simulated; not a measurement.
{"formula": "Bi2O3", "space_group": "Pccn", "property": "elastic stiffness", "method": {"name": "r²SCAN, from the stresses under strains of about 1% with the atoms relaxed, at 0 K", "program": "dft", "known_error": "In our tests of r²SCAN on semiconductors and insulators without moments, the bulk modulus was typically 6% from the measured one (167 crystals), and the shear modulus 4%, mostly too high (57)."}, "notes": ["The constants are the independent ones, in Voigt's notation, with x along a and y in the plane of a and b.", "The first three moduli are a polycrystal's, as Hill's means of Reuss's and Voigt's bounds, and they give the sound speeds and the Debye temperature. The hydrostatic bulk modulus is a single crystal's, in the limit of zero pressure. The minimum conductivity is Cahill's estimate of what vibrations alone would carry in the same solid fully disordered, at high temperature, and isn't the crystal's.", "An elastically stable crystal can still have unstable vibrations.", "The values leave out spin–orbit coupling."], "caution": "Some of these results are doubtful; see the notes after them.", "values": {"bulk_modulus_GPa": 27.7, "shear_modulus_GPa": 25.5, "young_modulus_GPa": 58.6, "poisson_ratio": 0.15, "elastically_stable": true, "elastic_constants_GPa": {"C11": 24.4, "C12": 15.6, "C13": 13.1, "C22": 132, "C23": 5.9, "C33": 74.2, "C44": 33.2, "C55": 14.9, "C66": 36.9}, "density_g_per_cm3": 8.51, "hydrostatic_bulk_modulus_GPa": 22.1, "bulk_modulus_bounds_GPa": [22.1, 33.3], "shear_modulus_bounds_GPa": [21.0, 30.1], "universal_anisotropy_index": 2.7, "bulk_over_shear_modulus": 1.09, "young_moduli_along_x_y_z_GPa": [20.5, 122, 67.1], "linear_compressibilities_along_x_y_z_per_TPa": [35.2, 3.1, 7.01], "longitudinal_sound_speed_km_per_s": 2.69, "transverse_sound_speed_km_per_s": 1.73, "mean_sound_speed_km_per_s": 1.9, "debye_temperature_K": 215, "minimum_lattice_thermal_conductivity_W_per_m_K": 0.5}, "measured": ["Measured on Bi2O3 (α, P21/c): Debye temperature 316 K.", "Measured on Bi2O3 (β (tetragonal)): Young's modulus 90 GPa (490 nm film on fused quartz, (021) oriented, nanoindentation).", "Measured on Bi2O3 (alpha, monoclinic, P21/c): bulk modulus 85.4 GPa (powder, 300 K, high-pressure synchrotron XRD).", "Measured on Bi2O3 (α (bismite), P21/c): density 9.37 g/cm³ (calculated from unit cell, X-ray density).", "Measured on Bi2O3 (α, P21/c): density 9.2 g/cm³ (directly measured density).", "Measured on Bi2O3 (α (bismite), P21/c): density 9.371 g/cm³ (298 K, X-ray density)."], "structure": {"cell": {"a": 5.118, "b": 12.688, "c": 5.601}, "sites": [["Bi", "8e", 0.0418, 0.1261, 0.1823], ["O", "4c", 0.25, 0.25, 0.4902], ["O", "8e", 0.1255, 0.0575, 0.8342]], "relaxed_in": "r²SCAN", "starting_structure": "a measured one from the Crystallography Open Database"}, "ground_state": {"method": "r²SCAN", "program": "dft", "energy_above_hull_meV_per_atom": 0, "magnetic_order": "none"}, "notes_on_the_results": {"notes": ["The crystal is so anisotropic that its polycrystal's moduli are only a rough guide.", "The remaining notes are on the crystal's structure and ground state.", "Without spin–orbit coupling, a wide gap in r²SCAN of an oxide of Bi is typically within about 10% of the measured edge of absorption."]}, "run_times": {"this_property": ["r²SCAN relaxation in a fixed cell for the elastic constants, 7 runs (20 atoms, 60 k-points): from 21 s (3 steps) to 64 s (6 steps) on 16 vCPUs, summing to 4.7 min."]}}